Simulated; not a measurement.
{"material": "P-3m1 ZrTe₂(0001) on Im-3m V(110)", "family": "joints between two conductors", "design": {"substrate": "V", "film": "ZrTe2", "fit": 1}, "method": "One abrupt interface between two stoichiometric slabs in vacuum, at 0 K, with the film strained to the substrate. Indices are on the axes of each space group's standard setting. Each crystal was relaxed beforehand in r²SCAN+rVV10 in VASP. The learned potential PET-MAD ranked its faces and endings, and with D3 chose the arrangement, and but for magnetic metals and some other magnets set the film's thinning and inner displacements and each slab's far face, which DFT holds as they are. r²SCAN+rVV10 in our DFT code (PAW, 480 eV, dipole correction) relaxed up to 6 Å on each side of the interface, and the same atoms of each slab alone, for up to three pairs of endings. The values are those of the pair with the highest work of separation less the cost of its two cuts, which is the potential's less what the bare slabs gain in DFT.", "check_against_measurements": {"summary": "The works were compared with published values for 30 pairs. The 6 pairs of solid elements, whose values rest on estimated surface energies, were 0.27 J/m² off (root mean square), but the 24 of a metal on a carbide, nitride or boride, mostly measured as liquid drops and then raised by 28% (the median by which the solid metals' calculated surface energies exceed their liquids' measured surface tensions), were 1.3 J/m² too high on average, and their differences hardly beat predicting none (1.15 against 1.26 J/m²). The work functions of 41 faces, nearly all of elements, were 0.31 eV off, and 0.11 eV too low on average. Works between other compounds, and the distance, are unchecked. About a fifth of the library was added after this comparison: most of its magnets, ordered alloys and semimetals, every crystal of over 24 atoms, and those with Pr, Nd or a noble gas.", "properties": {"work of separation": {"bar": "missed, with an error in a change of 1.18 J/m², against a bar of 0.45 and 1.44 for predicting no change", "least_change_taken_as_resolved": "1.45 J/m²"}, "contact potential": {"bar": "missed, with an error in a change of 0.41 eV, against a bar of 0.30 and 0.82 for predicting no change", "least_change_taken_as_resolved": "0.45 eV"}}}, "warnings": ["V is taken to have no magnetic order, and so has no spin here, whether or not r²SCAN would give it a moment.", "Nothing tests how far the two crystals would react in time, or whether this interface could be grown. Other faces, endings or oxygen contents can give very different values."], "caution": "Some of these results are doubtful; see the notes after them.", "substrate": {"formula": "V", "space_group": "Im-3m", "lattice_lengths_A": [2.979, 2.979, 2.979], "face": "(110)", "cells_in_the_ending": 1, "outer_planes_before_relaxing": "V, V at 2.1 Å", "bare_work_function_eV": 4.96}, "film": {"formula": "ZrTe2", "space_group": "P-3m1", "lattice_lengths_A": [3.989, 3.989, 6.779], "face": "(0001)", "cells_in_the_ending": 1, "outer_planes_before_relaxing": "Te, Zr at 1.8 Å", "on_the_relaxed_bare_face": "each element's outermost atom lies at a depth of 0.0 Å for Te and 1.8 Å for Zr", "note": "The lattice lengths are the unstrained crystal's, and the bare levels the strained film's.", "bare_work_function_eV": 5.01}, "fit": "6 cells of ZrTe₂(0001) on 13 of V(110), with [1-210] along [1-1-5], in 81.6 Å² and 114 atoms; the film is strained by +2.8% and −4.0% in the plane and +0.7% along its normal", "values": {"work_of_separation_J_per_m2": 1.78, "shortest_distance_across_A": 2.64, "contact_potential_eV": 0.05}, "standard_errors": {}, "definitions": {"work_of_separation_J_per_m2": "The energy to part the interface into two relaxed slabs, with the film still strained.", "shortest_distance_across_A": "The shortest distance between an atom of the substrate and one of the film.", "contact_potential_eV": "The film's work function less the substrate's, on the bare faces that join."}, "search": ["the learned potential PET-MAD, with D3's dispersion, relaxed 32 placings, and has a work of separation of 2.04 J/m² for this one", "ZrTe₂ ends, before relaxing and in one cell of its face, in Te, Zr at 1.8 Å"], "other_endings": [], "bonding": "shortest distance across 2.64 Å (Te–V, the film's atom first); contacts within 1.17 times their covalent radii and 0.7 Å of both atoms' shortest: Te–V 25.7 per nm² at 2.64–3.26 Å", "structure": {"cell_A": [[-6.02, -4.864, 0.0], [7.739, -7.297, 0.0], [0.0, 0.0, 36.0]], "symbols": "V V V V V V V V V V V V V V V V V V V V V V V V V V V V V V V V V V V V V V V V V V V V V V V V V V V V V V V V V V V V V V V V V V V V V V V V V V V V V V Te Zr Te Te Zr Te Te Zr Te Te Zr Te Te Zr Te Te Zr Te Te Zr Te Te Zr Te Te Zr Te Te Zr Te Te Zr Te Te Zr Te", "substrate_atoms": 78, "positions_from_the_learned_potential_A": [[-1.72, -6.09, 6.54], [-2.58, -7.31, 8.51], [-1.72, -6.08, 10.64], [-2.58, -7.3, 12.71], [-1.71, -6.07, 14.83], [-2.56, -7.28, 16.95], [-2.58, -3.66, 6.54], [-3.44, -4.87, 8.51], [-2.58, -3.65, 10.64], [-3.42, -4.86, 12.71], [-2.56, -3.6, 14.85], [-3.46, -4.85, 16.68], [1.72, -8.52, 6.54], [0.86, -9.74, 8.51], [1.72, -8.51, 10.64], [0.86, -9.72, 12.7], [1.72, -8.5, 14.84], [0.88, -9.71, 16.8], [0.86, -6.09, 6.54], [0.0, -7.31, 8.51], [0.86, -6.08, 10.64], [0.01, -7.28, 12.73], [0.87, -6.05, 14.92], [-0.08, -7.31, 16.71], [0.0, -3.66, 6.54], [-0.86, -4.87, 8.51], [-0.0, -3.65, 10.64], [-0.85, -4.86, 12.75], [-0.01, -3.68, 14.91], [-0.89, -4.83, 17.04], [-0.86, -1.23, 6.54], [-1.72, -2.44, 8.51], [-0.86, -1.22, 10.64], [-1.72, -2.43, 12.75], [-0.87, -1.22, 14.82], [-1.76, -2.41, 16.99], [4.3, -8.52, 6.54], [3.44, -9.74, 8.51], [4.3, -8.51, 10.64], [3.44, -9.71, 12.73], [4.3, -8.5, 14.9], [3.38, -9.76, 16.9], [3.44, -6.09, 6.54], [2.58, -7.31, 8.51], [3.44, -6.08, 10.64], [2.58, -7.29, 12.77], [3.42, -6.11, 14.91], [2.62, -7.34, 17.04], [2.58, -3.66, 6.54], [1.72, -4.87, 8.51], [2.58, -3.65, 10.64], [1.72, -4.87, 12.76], [2.59, -3.67, 14.86], [1.72, -4.86, 17.14], [-4.3, -6.09, 6.54], [0.86, -2.44, 8.51], [-4.3, -6.08, 10.64], [0.86, -2.45, 12.73], [-4.27, -6.08, 14.73], [0.95, -2.4, 16.68], [2.58, -10.96, 6.54], [0.0, -0.01, 8.51], [2.58, -10.95, 10.64], [7.73, -7.29, 12.7], [2.58, -10.92, 14.76], [-6.0, -4.87, 16.72], [6.02, -6.09, 6.54], [5.16, -7.31, 8.51], [6.02, -6.08, 10.64], [5.15, -7.3, 12.74], [6.01, -6.08, 14.8], [5.24, -7.24, 17.0], [-0.86, -8.52, 6.54], [4.3, -4.87, 8.51], [-0.86, -8.51, 10.64], [4.28, -4.87, 12.74], [-0.87, -8.51, 14.77], [4.33, -4.89, 16.76], [3.18, -10.69, 29.46], [0.7, -0.7, 27.68], [-3.09, -5.29, 25.9], [3.36, -10.62, 22.61], [-5.1, -5.62, 21.09], [-2.86, -5.34, 19.21], [-0.97, -5.01, 29.46], [-1.74, -7.19, 27.68], [0.5, -6.91, 25.9], [-0.73, -5.02, 22.92], [-1.49, -7.11, 21.08], [0.75, -6.72, 19.12], [2.61, -6.64, 29.46], [1.85, -8.81, 27.68], [4.08, -8.53, 25.9], [2.77, -6.72, 22.67], [1.9, -8.79, 20.8], [4.35, -8.62, 19.15], [6.19, -8.26, 29.46], [-2.31, -3.13, 27.68], [-0.08, -2.86, 25.9], [6.3, -8.18, 22.62], [-1.93, -3.29, 21.07], [0.14, -2.91, 19.12], [2.04, -2.58, 29.46], [1.27, -4.75, 27.68], [3.51, -4.48, 25.9], [2.28, -2.54, 22.83], [1.46, -4.69, 21.09], [3.6, -4.22, 19.19], [-0.4, -9.07, 29.46], [4.86, -6.38, 27.68], [1.07, -10.97, 25.9], [-0.18, -9.1, 22.73], [4.89, -6.18, 20.88], [1.22, -11.11, 19.13]], "relaxed_positions_A": [[-1.72, -6.09, 6.54], [-2.58, -7.31, 8.51], [-1.72, -6.08, 10.64], [-2.57, -7.31, 12.68], [-1.71, -6.08, 14.82], [-2.55, -7.31, 16.94], [-2.58, -3.66, 6.54], [-3.44, -4.87, 8.51], [-2.58, -3.65, 10.64], [-3.41, -4.86, 12.7], [-2.56, -3.59, 14.85], [-3.43, -4.85, 16.64], [1.72, -8.52, 6.54], [0.86, -9.74, 8.51], [1.72, -8.51, 10.64], [0.87, -9.72, 12.69], [1.72, -8.48, 14.83], [0.88, -9.72, 16.77], [0.86, -6.09, 6.54], [0.0, -7.31, 8.51], [0.86, -6.08, 10.64], [-0.01, -7.27, 12.71], [0.86, -6.04, 14.88], [-0.05, -7.26, 16.64], [0.0, -3.66, 6.54], [-0.86, -4.87, 8.51], [-0.0, -3.65, 10.64], [-0.85, -4.84, 12.74], [0.01, -3.68, 14.89], [-0.89, -4.81, 17.08], [-0.86, -1.23, 6.54], [-1.72, -2.44, 8.51], [-0.86, -1.22, 10.64], [-1.72, -2.43, 12.74], [-0.86, -1.23, 14.84], [-1.77, -2.41, 16.99], [4.3, -8.52, 6.54], [3.44, -9.74, 8.51], [4.3, -8.51, 10.64], [3.43, -9.7, 12.71], [4.3, -8.49, 14.86], [3.37, -9.74, 16.84], [3.44, -6.09, 6.54], [2.58, -7.31, 8.51], [3.44, -6.08, 10.64], [2.59, -7.29, 12.74], [3.43, -6.11, 14.88], [2.58, -7.31, 16.98], [2.58, -3.66, 6.54], [1.72, -4.87, 8.51], [2.58, -3.65, 10.64], [1.72, -4.89, 12.74], [2.6, -3.66, 14.83], [1.73, -4.86, 17.14], [-4.3, -6.09, 6.54], [0.86, -2.44, 8.51], [-4.3, -6.08, 10.64], [0.88, -2.46, 12.71], [-4.26, -6.08, 14.71], [0.93, -2.45, 16.64], [2.58, -10.96, 6.54], [0.0, -0.01, 8.51], [2.58, -10.95, 10.64], [7.74, -7.31, 12.69], [2.58, -10.95, 14.76], [-5.97, -4.89, 16.78], [6.02, -6.09, 6.54], [5.16, -7.31, 8.51], [6.02, -6.08, 10.64], [5.17, -7.32, 12.73], [6.04, -6.08, 14.8], [5.24, -7.24, 16.92], [-0.86, -8.52, 6.54], [4.3, -4.87, 8.51], [-0.86, -8.51, 10.64], [4.29, -4.88, 12.72], [-0.87, -8.53, 14.72], [4.31, -4.88, 16.7], [3.22, -10.69, 29.51], [0.74, -0.7, 27.73], [-3.05, -5.29, 25.95], [3.35, -10.65, 22.73], [-5.12, -5.57, 21.1], [-2.92, -5.41, 19.18], [-0.93, -5.01, 29.51], [-1.7, -7.18, 27.73], [0.54, -6.91, 25.95], [-0.8, -4.99, 22.84], [-1.55, -7.13, 21.08], [0.73, -6.78, 19.12], [2.65, -6.63, 29.51], [1.88, -8.8, 27.73], [4.12, -8.53, 25.95], [2.75, -6.66, 22.77], [1.99, -8.8, 20.95], [4.32, -8.54, 19.1], [6.23, -8.25, 29.51], [-2.27, -3.13, 27.73], [-0.04, -2.86, 25.95], [6.32, -8.27, 22.71], [-2.09, -3.23, 20.99], [0.11, -2.87, 19.13], [2.08, -2.58, 29.51], [1.31, -4.75, 27.73], [3.55, -4.48, 25.95], [2.23, -2.57, 22.83], [1.44, -4.71, 21.08], [3.66, -4.36, 19.22], [-0.36, -9.06, 29.51], [4.89, -6.37, 27.73], [1.11, -10.96, 25.95], [-0.21, -9.06, 22.79], [4.98, -6.29, 21.06], [1.2, -11.04, 19.17]], "largest_force_eV_per_A": 0.062}, "notes_on_the_results": {"warnings": ["ZrTe₂ has few states at its Fermi level, which its faces, strain or doping can therefore move, and it's calculated without spin–orbit coupling."]}, "run_times": ["structure search with the learned potential PET-MAD and D3 (114 atoms): 139 s on 16 vCPUs (AMD EPYC).", "r²SCAN+rVV10 relaxation of a slab in our DFT code, 3 runs (36 to 114 atoms): 26 to 450 s each on 16 vCPUs (AMD EPYC, Intel Xeon).", "r²SCAN+rVV10 single point of a slab in our DFT code, 2 runs (78 to 114 atoms): 194 to 332 s each on 60 vCPUs (Intel Xeon).", "r²SCAN+rVV10 single point of a slab in our DFT code (36 atoms): 80 s on 16 vCPUs (AMD EPYC)."]}